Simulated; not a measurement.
{"formula": "SrMgRh", "space_group": "Pnma", "property": "orbital make-up of the electronic states", "method": {"name": "r²SCAN, with Löwdin's projections of the states", "program": "our DFT code", "known_error": "In our tests on 61 crystals, our DFT code and VASP agreed within 0.05 eV on a centre and 1 point on a share nine times in ten, but another choice of orbitals often changes a share by 10 to 60% of itself, and typically moves a centre by 0.1 eV, or by 0.3 for an early metal's d and 0.7 for a metal's p."}, "notes": ["Our DFT code projects the states on free atoms' orbitals, made orthogonal by Löwdin's method, and our own script averages over energy, so counts and shares are approximate.", "A shell's centre is the mean energy of the middle 80% of its filled states, over all its element's atoms, and its marks are the means around their 10% and 90% points. Its count includes its share of the bonds, so a formally empty shell has one too.", "Energies are from the Fermi level, and states are counted down to −12 eV. A shell may have gaps between its marks, so its centre is a mean and needn't be a level. Weight in a distant band can pull a mark far out, and the centre too.", "Densities of states are of both spins, and are converged to about 5%, except beside narrow peaks and in dips. Those at the Fermi level are averaged over about 0.1 eV, so beside a steep edge they take in its tail.", "The empty d shell of Sr is projected on for the shares, and not for the counts.", "The d shell of Sr is wide enough to take in part of the neighbours' states, so its weight at the Fermi level can be too high."], "caution": "Some of these results are doubtful; see the notes after them.", "structure": {"cell": {"a": 7.497, "b": 4.332, "c": 8.622}, "sites": [["Sr", "4c", 0.0258, 0.25, 0.1754], ["Mg", "4c", 0.1347, 0.25, 0.556], ["Rh", "4c", 0.2814, 0.25, 0.8756]], "relaxed_in": "r²SCAN", "starting_structure": "a calculated one from the Alexandria database"}, "values": {"filled_shells": {"Rh 4d": {"electrons_per_atom": 9.1, "centre_eV": -1.48, "lower_mark_eV": -2.2, "upper_mark_eV": -1.0}}, "states_at_the_fermi_level_per_eV_per_atom": 0.44, "mean_states_per_eV_per_atom_in_ranges_from_the_fermi_level": {"−1.5 to 0 eV": 1.35, "−0.3 to 0 eV": 0.51, "0 to 0.3 eV": 0.38, "0 to 1.5 eV": 0.44}, "shares_at_the_fermi_level_percent": {"Sr 4d": 32, "Rh 4d": 28, "the rest": 40}, "states_at_the_fermi_level_per_eV_per_atom_of_its_element": {"Sr 4d": 0.43, "Rh 4d": 0.36}}, "ground_state": {"method": "r²SCAN", "program": "our DFT code", "energy_above_hull_meV_per_atom": 33, "magnetic_order": "none"}, "notes_on_the_results": {"notes": ["Within 1.5 eV of the Fermi level the density of states, per eV and atom and averaged over about 0.1 eV, is highest (3.50) at −1.15 eV. It stays above half of that from −1.88 to −0.98 eV, which reaches beyond those 1.5 eV. Within 1.5 eV of the Fermi level it is lowest (0.23) at −0.75 eV.", "The rest of the states lies in shells that aren't named, such as most elements' outer s, or in no orbital, as between the atoms. At the Fermi level it is so large that the named shells are a poor description. Most metals' empty p shells aren't projected on, so their neighbours' counts and shares take in part of that weight."]}, "run_times": {"this_property": ["Our DFT code, r²SCAN single point with density of states, 2 runs (12 atoms, 160 k-points, 1,080-point k-mesh for the density of states): 23 to 34 s each on 16 vCPUs (AMD EPYC).", "Of these, the runs added for the analysis of the shells (methods run: r²SCAN) used 9.1 vCPU-minutes.", "Of these, the runs added for the analysis of the Fermi level (methods run: r²SCAN) used 6.1 vCPU-minutes.", "A calculation may also rest on runs that weren't added for it."]}}